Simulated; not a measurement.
{"formula": "Ba3Lu4O9", "space_group": "R3", "property": "point defect", "of": {"defect": "Tm on Lu's site", "site": ["Lu", "3a", 0, 0, 0.4233]}, "method": {"name": "r²SCAN supercell at one k-point, searched from several starting structures in PBEsol, corrected for its size, and set against HSE06's band edges, with the 4f electrons of Tm held in the core, as many as Tm³⁺ has", "program": "VASP 6.6.1, with our DFT code for the band edges and the permittivity, and pydefect 0.10.1 for the correction", "known_error": "This sort of defect wasn't checked systematically, but donors' levels deeper than 0.1 eV were 0.4 eV from measured ones on average, and anion vacancies' 0.6 eV; any level at which the 4f shell of Tm gains or loses an electron is missing, and so is any charge that needs one; formation energies were 0.5 eV off for Schottky and Frenkel pairs, nearly all in halides, and a like calculation of neutral oxygen vacancies was 0.8 eV off."}, "notes": ["The remaining notes are on the crystal's structure and ground state.", "The gap in r²SCAN is typically 20 to 30% too narrow, by our tests."], "caution": "Some of these results are doubtful; see the notes after them.", "values": {"stable_charges": null, "transition_levels": null, "formation_energy_with_fermi_level_at_valence_band_top_eV": null, "formation_energy_with_fermi_level_in_mid_gap_eV": null}, "structure": {"cell": {"a": 5.999, "c": 24.866}, "sites": [["Ba", "3a", 0, 0, 0], ["Ba", "3a", 0, 0, 0.1617], ["Ba", "3a", 0, 0, 0.5829], ["Lu", "3a", 0, 0, 0.2987], ["Lu", "3a", 0, 0, 0.4233], ["Lu", "3a", 0, 0, 0.7373], ["Lu", "3a", 0, 0, 0.8623], ["O", "9b", 0.0009, 0.5412, 0.5808], ["O", "9b", 0.0137, 0.443, 0.0247], ["O", "9b", 0.1134, 0.7646, 0.4683]], "relaxed_in": "r²SCAN", "starting_structure": "a calculated one from the Materials Project"}, "ground_state": {"method": "r²SCAN", "program": "our DFT code", "energy_above_hull_meV_per_atom": 0, "magnetic_order": "none"}, "notes_on_the_results": {"notes": ["Charges from +2 to −4 were calculated, in a supercell of 64 atoms whose images lie 10.8 Å apart. There, at one mean-value k-point, away from Γ, VASP relaxed 88 defect structures with PBEsol, and then, with r²SCAN, the best at each charge that the defect held. A relaxation stops, often at its first step in the second functional, once it is predicted to gain under 4 meV more in the first or 8 meV in the second, and that gain is counted. One that runs out of steps may have up to 50 meV left. The size correction (after Kumagai and Oba) uses a static permittivity of 19 to 45 by axis. Each of three sites of Lu had its own search through the charges. The numbers here are for the site Lu2, on which the defect costs least in PBEsol at a charge of 0. Of the four sites that Lu has, only three were calculated.", "The band edges are HSE06's, by our DFT code, 5.0 eV apart. Aligned by the mean electrostatic potential, HSE06's valence-band top lies 0.93 eV below r²SCAN's, and its conduction-band bottom 0.14 eV above r²SCAN's, whose gap is 3.92 eV with the supercell's settings. Unless it is said below, a deep level stays put while those edges move, so its depth changes by that edge's shift.", "The defect's levels aren't settled, since r²SCAN puts Lu's 4f levels so high that they make much of the valence-band top, and would take a hole that belongs elsewhere.", "What follows is what came out all the same, and none of it is settled. As the Fermi level rises through the gap, the defect's charge goes from +2 to +1, then 0, then −1, then −2, then −3. (+2/+1) isn't settled: it comes out 0.01 eV above the valence-band top and 4.98 eV below the conduction-band bottom, but would move towards the trapped hole's level by as much as that one is too deep. The crossing (+2/0) doesn't depend on that, and lies 0.18 eV above the valence-band top. (+1/0) lies 0.35 eV above the valence-band top and 4.64 eV below the conduction-band bottom: its hole traps itself on a pair of O that were 2.85 Å apart. That comes from the closed shell's own orbital, counted from the band edge, which avoids the self-interaction that spreads such a carrier. This level moves with that edge, so HSE06's shift is no part of its depth. In our tests a carrier that spreads this far over its neighbours came out 0.2 to 0.3 eV too deep in a cell of the usual size. This study doesn't try the perfect crystal, which may trap a hole as deeply by itself. (0/−1) lies 4.71 eV above the valence-band top and 0.29 eV below the conduction-band bottom. (−1/−2) lies 4.73 eV above the valence-band top and 0.26 eV below the conduction-band bottom. (−2/−3) lies 4.77 eV above the valence-band top and 0.23 eV below the conduction-band bottom.", "At a charge of 0, it has 6 O at 2.17 to 2.35 Å, where Lu had 6 O at 2.16 to 2.35 Å. At a charge of −1, with one unpaired electron and 53% of the atoms' spin on two Ba, it has 6 O at 2.16 to 2.37 Å, where Lu had 6 O at 2.16 to 2.35 Å. At a charge of +2, it has 6 O at 2.12 to 2.26 Å, where Lu had 6 O at 2.16 to 2.35 Å, and lies 0.3 Å off the site, and one O atom has moved 1.5 Å off its site, and two O have formed a bond of 1.54 Å. At a charge of −2, with two unpaired electrons and 56% of the atoms' spin on four Ba, it has 6 O at 2.16 to 2.38 Å, where Lu had 6 O at 2.16 to 2.35 Å. At a charge of −3, with one unpaired electron and 74% of the atoms' spin on six Ba, it has 6 O at 2.17 to 2.37 Å, where Lu had 6 O at 2.16 to 2.35 Å. At a charge of +1 the defect has the trapped hole. It is shared by two O, which close from 2.85 to 2.61 Å and hold 31% and 24% of its orbital.", "Formation energy, not settled: −0.04 eV with the Fermi level in mid-gap (−0.41 eV at the valence-band top and −0.82 eV at the conduction-band bottom), under the conditions of growth that favour the defect most, with chemical potentials, counted from the elements at 0 K, of −1.85 eV for Tm and −1.53 eV for Lu, in equilibrium with solid BaO from the Materials Project and solid BaTm₂O₄ from the Materials Project. Where the energy is below zero, the defect would form until it had moved the Fermi level.", "At a charge of +1 the defect can capture an electron from the conduction-band bottom, which frees 4.64 eV. Its luminescence isn't settled, since its levels aren't, so these numbers are only for information. The atoms then move, by 3.6 amu^½ Å in mass-weighted distance, and give 0.78 eV to phonons, so the emission peaks at 3.87 eV. Of that relaxation, 0.39 eV is the correction for the cell's size, mostly for the ions' polarisation beyond it. The motion and its forces are only those within the cell. By the forces that set off that motion, the phonons' mean energy is 46 meV, and so the Huang–Rhys factor is 17. That makes the band 0.45 eV wide at half its height in the cold, and 0.53 eV at 300 K. The two states' parabolas cross 4.8 eV up, which is the classical barrier to capture without light. Any error in HSE06's gap passes into these energies.", "The 4f electrons of Tm are held in the core, so any band edge, level or trapping that they would bring is left out. That near the conduction-band bottom, and at so high a charge, (−1/−2) and (−2/−3) may not lie in the gap at all, given the error of the correction for the cell's size.", "The levels on the other sites are only for information, and are from r²SCAN's energies, counted from HSE06's valence-band top. On Lu4 it costs as much in mid-gap, and has (+2/+1) unsettled at 0.11 eV; (+1/0) at 0.36 eV; (0/−1) at 4.68 eV, though that isn't settled. On Lu1 it costs 0.02 eV more in mid-gap, and has (+2/+1) unsettled at 0.05 eV; (+1/0) at 0.39 eV; (0/−1) at 4.66 eV, though that isn't settled. On Lu4 and Lu1 the levels aren't settled, since r²SCAN puts Lu's 4f levels so high that they make much of the valence-band top, and would take a hole that belongs elsewhere. So a lower state on another site may have been missed.", "Each charge's spin was chosen at a k-point that splits degenerate levels, and in PBEsol unless another came close there, so a higher one may be the true one. An electron that might trap itself beside it wasn't sought. This Tm has no valence electron left to give once the defect's charge is 0, so at +2 the further holes are on the host's atoms. Only the nearest neighbours are listed, so longer bonds may be left out. An element's sites are numbered in the order in which the structure lists them."]}, "run_times": {"this_property": ["Our DFT code, r²SCAN single point (16 atoms, 49 k-points): 20 s on 4 vCPUs (Intel Xeon Platinum 8124M).", "Our DFT code, HSE06 single point with band energies (16 atoms, 25 k-points, bands at 5 k-points): 68 s on 16 vCPUs (AMD EPYC).", "Our DFT code, r²SCAN single point with band energies (16 atoms, 81 k-points, bands at 4 k-points): 38 s on 4 vCPUs (Intel Xeon Platinum 8175M).", "Our DFT code, r²SCAN DFPT Γ-point phonons, permittivity and Born charges with their ground state (16 atoms, 49 k-points, further k-points of its own for the field's response): 44 s on 16 vCPUs (AMD EPYC).", "pydefect, finite-size charge corrections, 96 runs: 2 to 5 s each on 4 vCPUs, summing to 4.3 min.", "Its runs, timed or not, include those on the perfect crystal, and any on an element, but not those behind its hull of competing phases."]}}